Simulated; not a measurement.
{"property": "capture of carriers at a defect's level", "host": "4H-SiC", "formula": "SiC", "space_group": "P6_3mc", "defect": "an interstitial O next to an interstitial O", "symbol": "O_i–O_i", "level": "(-1/-2)", "method": "Every value is calculated by DFT, and not measured, in our plane-wave PAW DFT code. Each is under its method's name: the screened hybrid HSE06; DD-r²SCAN, which is r²SCAN with a share of 1/ε∞ = 0.151 of unscreened exact exchange; the middle-range hybrid HISS; or plain r²SCAN, whose gap is too narrow. The cell has 160 sites, on r²SCAN's lattice, with a shifted 2×2×2 k-mesh and smooth cutoffs centred on 510 eV (HSE06 and HISS) and 540 eV (DD-r²SCAN and r²SCAN). Each charge's start came from a search of many sites, shapes and spins in r²SCAN and HSE06, on an earlier build, or from further HSE06 relaxations that bettered it. HSE06 relaxed those starts. To find two states that a downhill path joins, one charge's structure is then given the other charge and relaxed. Each method relaxed both states at those spins, and followed each along the line through the minima, with closed shells kept unpolarised. Lower electronic states were searched for at both minima's structures, and not at the other points. The points take a looser SCF tolerance than the default, which moved a test's energy by under 0.2 meV. Where the carrier leaves its orbital on the defect, the difference of the two curves is extended as a straight line. Levels have Kumagai and Oba's correction (Phys. Rev. B 89, 195205), and count from that method's own band edges. The ions beyond the cell are added, as a second vibration that a point charge displaces, to the relaxation energies, Huang–Rhys factors, light, barriers and cross-sections. Cross-sections follow Alkauskas, Yan and Van de Walle (Phys. Rev. B 90, 075202), on each method's anharmonic curves. All take HSE06's electron–phonon coupling with the bands within 26 meV of the edge, uncorrected for the cell's charge, and a point charge's Sommerfeld factor at HSE06's harmonic mean mass. That analysis is by our own code. There is no spin–orbit coupling, dispersion term, vibrational entropy or narrowing of the gap by vibrations.", "lab_check": {"result": "This kind missed most of the marks that were set before it was compared with measurements. Only its levels passed. The figures are HSE06's, mostly for Si, Ge and GaN, and no gate oxide or silicon nitride was checked.", "levels": "Passed in HSE06 and DD-r²SCAN, and missed in the other two. 55 of 57 were found, and missed by 0.13 eV on average (10% of the gap), and by up to 0.67. DD-r²SCAN's missed by 0.13, HISS's by 0.18 and r²SCAN's by 0.28. Differences within a host missed by 0.14 eV, which is 90% of their mean size, though those over 0.2 eV had the right sign in 93% of pairs. The only three in oxides (Ga₂O₃ and ZnO) were all about 0.4 eV too shallow (34 to 71% of their depth). HSE06's gaps of GaN and AlN are 8% too narrow, and the other hybrids' 5 to 16% too wide. Oxides' gaps may be further off.", "relaxation_energies": "Missed. 20 were too large by 0.17 eV on average (53% of the measured mean), as an offset and not a factor, and the other hybrids' were larger still. In GaN about 0.07 eV of that comes from how the measured ones are defined. Changes within a host were good to 28%, and those over 0.1 eV had the right sign in 96% of pairs. Ten phonon energies were 37% too low, largely as they leave out the ions beyond the cell.", "light": "Missed. All 16 energies were too low, by 0.45 eV on average (17%; DD-r²SCAN's missed by 12% and HISS's by 11%) and by up to 1.3 in ZnO, though changes over 0.2 eV within a host all had the right sign. Ten widths in GaN were within 11% on average, but their order was unreliable.", "cross_sections": "Missed badly. 30 of 44 got a value. The 16 that release under three times their relaxation energy were off by a median factor of 10, and by up to 10⁵. The other 14 were off by a median factor of about 6,000, and by up to 10¹⁰ or more, nearly all too low, as were all 7 at attractive centres.", "barriers": "Missed. The cross-sections' own had a value for only 11, which missed by 0.02 eV on average, or as much as their size. Of the 16 classical barriers on the curves, 8 were under 0.1 eV, and the rest were 0.12 to 2.3 eV. So a high barrier or a small cross-section here doesn't show that the real capture is slow."}, "known_error": "A random sample, of 69 levels of 25 defects, was repeated in HSE06 in a cell about twice as large, at one k-point. In gaps over 2 eV the levels moved by 0.3% of the gap on average, the relaxation energies by 1.5% of their mean and the barriers by 5% of theirs. In narrower gaps those were 1.3%, 7% and 27%, the last mostly in a few cases. Cross-sections typically moved under twofold, but at worst by over 10⁵ (in Ge). By the later, fuller set of those repeats, about one in nine distances between the minima, and one in seven Huang–Rhys factors, moved by 10% or more. Searching 26 crossings in all coordinates changed their barriers by about 20% of their mean, and lowered 5 by over 0.1 eV. In a small cell, VASP's HSE06 repeated 172 sums of the two relaxation energies to 0.3% of their mean in the wider gaps, and to 0.5% in the narrower. In one more it ended in another electronic state, and was 55% higher. A barrier that rests on an extended curve is rough. Searching 61 defects again, with three times the random moves, found a lower state at 7 of their 183 stable charges (4%).", "definitions": "Q is the mass-weighted distance along the straight line from the higher charge's minimum (x = 0) to the lower's (x = 1). A charge's relaxation energy is its energy at the other's structure above its own minimum. Its phonon energy is from the cell's curvature along Q about that minimum, and its Huang–Rhys factor counts the phonons in its relaxation. A barrier on the curves is the least classical energy at which the two states meet, with the carrier at its band's edge. Tunnelling or a crossing off the line can make a real activation energy far lower, and a repulsive centre's field adds to it. Marcus's is (released − λ)²/4λ, for the mean relaxation energy λ, where the two are within twofold. A capture is inverted if it releases more than the final charge's relaxation energy. Light's energies are vertical ones, between the level and that band's edge. They're given where they lie in the gap and both charges keep the carrier on the defect, and don't show that it glows. A width is at half height, for a Gaussian. It takes one vibration along the line for all those in the cell, and so is narrower than they would give wherever soft and stiff ones both take part. A cross-section is for direct capture by many phonons alone, into one final structure, and is the coefficient over √(3kT/m), with the density-of-states mass. It leaves out capture through excited or hydrogen-like states, other vibrations, Auger capture and light, so a real one can be far larger. The carrier is taken to be in its band, though many oxides trap holes by themselves. A host's atom between the sites, with an empty site beside it, has sometimes just swung aside by about 1 Å, with its bonds whole. A small v is a vacancy.", "notes_with_values_in_HSE06_unless_they_name_another_method": ["Some of these results are doubtful; see the notes after them."], "band_gap_eV": {"HSE06": 3.14, "DD-r²SCAN": 3.5, "HISS": 3.68, "r²SCAN": 2.61}, "level_above_valence_band_eV": {"HSE06": 1.36, "DD-r²SCAN": 1.58, "HISS": 1.75, "r²SCAN": 1.03}, "distance_between_the_minima_u½Å": {"HSE06": 3.54, "DD-r²SCAN": 3.54, "HISS": 3.62, "r²SCAN": 3.5}, "longest_move_of_an_atom_Å": {"HSE06": 0.5, "DD-r²SCAN": 0.5, "HISS": 0.51, "r²SCAN": 0.49}, "part_of_each_relaxation_energy_from_ions_beyond_the_cell_eV": 0.09, "states": [{"charge": -1, "net_spin_μB": 1, "structure_in_HSE06": "One O lies 0.81 Å from a 4-fold site of C, with 1 C at 1.40 Å and 2 Si at 1.71 to 1.84 Å. One O lies between the sites, with 4 Si at 1.73 to 1.90 Å. Those two atoms are 2.30 Å apart. Of the host's other atoms, these have drawn apart: C–Si from 1.88 to 2.63 Å.", "relaxation_is_a_rough_one_from_an_extended_curve_in": "HISS and r²SCAN", "relaxation_energy_eV": {"HSE06": 0.94, "DD-r²SCAN": 1.02, "HISS": 1.46, "r²SCAN": 0.99}, "phonon_energy_meV": {"HSE06": 43, "DD-r²SCAN": 44, "HISS": 46, "r²SCAN": 42}, "Huang_Rhys_factor": {"HSE06": 21.0, "DD-r²SCAN": 22.0, "HISS": 30.0, "r²SCAN": 22.0}}, {"charge": -2, "net_spin_μB": 0, "structure_in_HSE06": "One O lies between the sites, with 1 C at 1.43 Å and 2 Si at 1.63 to 2.10 Å. One O lies between the sites, with 4 Si at 1.79 to 1.88 Å, 1 C at 2.33 Å and 1 O at 2.33 Å. Those two atoms are 2.33 Å apart. Of the host's other atoms, these have drawn apart: C–Si from 1.88 to 2.71 Å.", "relaxation_energy_eV": {"HSE06": 1.56, "DD-r²SCAN": 1.57, "HISS": 1.66, "r²SCAN": 1.49}, "phonon_energy_meV": {"HSE06": 65, "DD-r²SCAN": 65, "HISS": 67, "r²SCAN": 63}, "Huang_Rhys_factor": {"HSE06": 24.0, "DD-r²SCAN": 24.0, "HISS": 24.0, "r²SCAN": 23.0}}], "electron_capture": {"reaction": "O_i–O_i(-1) + e⁻ → O_i–O_i(-2)", "centre": "repulsive", "energy_released_eV": {"HSE06": 1.78, "DD-r²SCAN": 1.93, "HISS": 1.93, "r²SCAN": 1.58}, "barrier_on_the_curves_eV": {"DD-r²SCAN": "not found, as the level stops moving", "HISS": "not found, as the level stops moving", "r²SCAN": 0.02}, "Marcus's_barrier_eV": {"HSE06": 0.06, "DD-r²SCAN": 0.08, "HISS": 0.02, "r²SCAN": 0.02}, "emitted_light_eV": {"HSE06": 0.21, "DD-r²SCAN": 0.36, "HISS": 0.27, "r²SCAN": 0.09}, "absorbed_light_that_frees_the_carrier_eV": {"HSE06": 2.72, "DD-r²SCAN": 2.95}, "no_cross_section": "No usable electron–phonon coupling was obtained."}, "hole_capture": {"reaction": "O_i–O_i(-2) + h⁺ → O_i–O_i(-1)", "centre": "attractive", "energy_released_eV": {"HSE06": 1.36, "DD-r²SCAN": 1.58, "HISS": 1.75, "r²SCAN": 1.03}, "barrier_rests_on_an_extended_curve_in": "HSE06, DD-r²SCAN, HISS and r²SCAN", "barrier_on_the_curves_eV": {"HSE06": 0.04, "DD-r²SCAN": 0.08, "HISS": 0.04, "r²SCAN": 0.0}, "Marcus's_barrier_eV": {"HSE06": 0.0, "DD-r²SCAN": 0.02, "HISS": 0.01, "r²SCAN": 0.01}, "emitted_light_eV": {"HSE06": 0.42, "DD-r²SCAN": 0.55}, "absorbed_light_that_frees_the_carrier_eV": {"HSE06": 2.93, "DD-r²SCAN": 3.14, "HISS": 3.41, "r²SCAN": 2.51}, "doubts_on_the_cross_section": "A value over 2.6e-14 cm² passes what s-wave scattering allows at 300 K, so it only shows that the capture is very fast.", "direct_multiphonon_cross_section_at_300_K_cm²": {"HSE06": 2.3e-13, "DD-r²SCAN": 9.8e-14, "HISS": 2.1e-13, "r²SCAN": 5e-13}, "its_range_among_the_hybrids_in_decades": 0.4, "in_HSE06": {"coupling_eV_per_u½Å": 0.021, "coupling_taken_at": "O_i–O_i(-1)", "Sommerfeld_factor_at_300_K": 27.0, "coefficient_at_300_K_cm³_per_s": 2.1e-06, "cross_section_cm²": {"150 K": 4.4e-13, "450 K": 1.6e-13}, "its_activation_energy_near_300_K_eV": -0.02}}, "agreement_between_methods": {"the_level_lies": {"in the gap's lower half": "HSE06, DD-r²SCAN, HISS and r²SCAN"}, "the_lower_barrier_on_the_curves_is": {"the hole's": "HSE06", "neither, within 0.05 eV or both too high": "r²SCAN"}, "the_electron's_capture_is": {"inverted": "HSE06, DD-r²SCAN, HISS and r²SCAN"}, "the_hole's_capture_is": {"inverted": "HSE06, DD-r²SCAN, HISS and r²SCAN"}, "range_of_λ_among_the_hybrids_as_percent_of_its_mean": 22}, "atoms_in_HSE06": {"orbital_that_takes_the_carrier": "By Löwdin's projections at x = 0.4 and one k-point, which can make like atoms differ, it has 54% on C1 (mostly p), 8% on O1 (mostly p) and 7% on C10 (mostly p), and 2% on the half of the atoms that is furthest from the defect.", "bonds_and_near_distances_that_change_most_Å_from_-1_to_-2": ["C1–Si1 2.420 → 1.830", "Si1–O1 1.707 → 2.102", "Si2–O1 1.841 → 1.630", "C10–Si6 1.910 → 1.825", "Si1–C7 1.835 → 1.905", "Si1–C9 1.842 → 1.906"], "columns": "atom | place at x = 0, in Å from the defect's middle | move to x = 1, in Å | moments at x = 0 and 1, in μB | Bader charges likewise", "nearest_atoms": ["O1 | 0.29 1.02 -0.45 | 0.36 -0.27 -0.22 | 0.07 0.00 | -1.54 -1.44", "O2 | -0.29 -1.02 0.45 | 0.02 -0.03 0.03 | 0.03 0.00 | -1.74 -1.76", "C1 | -0.84 0.54 -1.12 | 0.07 0.31 0.20 | 0.52 0.00 | -0.94 -1.64", "Si1 | -0.22 2.57 0.03 | -0.22 -0.12 -0.15 | 0.02 0.00 | 2.96 2.90", "Si2 | 1.30 -0.43 0.08 | 0.08 -0.07 0.00 | 0.02 0.00 | 2.99 3.01", "Si3 | -1.95 -0.44 -0.05 | 0.10 0.07 0.01 | 0.04 0.00 | 2.95 2.94", "Si4 | -0.33 -1.18 2.32 | 0.01 -0.01 -0.01 | 0.00 0.00 | 2.89 2.90", "Si5 | -0.32 -2.85 -0.07 | 0.00 0.01 0.01 | 0.00 0.00 | 2.90 2.90", "C2 | 1.33 -2.15 -0.77 | 0.01 -0.04 0.00 | 0.00 0.00 | -2.82 -2.86", "C3 | -1.99 -0.28 1.88 | 0.00 -0.01 0.01 | 0.00 0.00 | -2.83 -2.84", "C4 | 1.35 -0.28 1.95 | 0.02 -0.03 0.01 | 0.00 0.00 | -2.86 -2.86", "C5 | -1.98 -2.18 -0.78 | 0.02 0.04 0.00 | 0.02 0.00 | -2.83 -2.84", "C6 | -0.33 -3.03 1.84 | 0.00 -0.02 0.01 | 0.00 0.00 | -2.84 -2.85", "C7 | 1.27 3.34 -0.70 | -0.09 -0.08 -0.01 | 0.00 0.00 | -2.86 -2.83", "C8 | 2.78 0.55 -0.68 | 0.13 -0.03 0.02 | 0.01 0.00 | -2.82 -2.81", "C9 | -0.32 2.37 1.86 | -0.03 -0.05 -0.08 | 0.00 0.00 | -2.87 -2.84", "C10 | -1.82 3.20 -0.69 | -0.13 0.15 -0.02 | 0.03 0.00 | -2.83 -2.89", "Si6 | -1.86 5.00 -0.08 | -0.04 0.05 0.00 | 0.01 0.00 | 2.85 2.89"]}, "curves_in_HSE06": {"columns": "x | Q in u½Å | the cell's energy in eV above its own minimum, of O_i–O_i(-1) | of O_i–O_i(-2). Brackets mark a point that the curve leaves out, as one charge's electrons are changing their state there or before it, and a dash one that wasn't obtained.", "points": ["-0.80 | -2.83 | 2.578 | 4.074", "-0.59 | -2.10 | 1.399 | 2.936", "-0.40 | -1.43 | 0.613 | 2.179", "-0.27 | -0.96 | 0.260 | 1.829", "0.00 | 0.00 | 0.000 | 1.474", "0.20 | 0.71 | 0.090 | 1.327", "0.40 | 1.42 | 0.259 | 1.066", "0.60 | 2.13 | 0.423 | 0.645", "0.80 | 2.84 | 0.620 | 0.207", "1.00 | 3.54 | (0.853) | 0.000", "1.17 | 4.16 | (1.118) | 0.222", "1.28 | 4.54 | (1.520) | 0.623", "1.41 | 4.99 | (2.308) | 1.425", "1.53 | 5.43 | – | 2.630"]}, "host_crystal": {"primitive_cell_Å": ["3.0779 0.0000 0.0000", "-1.5390 2.6655 0.0000", "0.0000 0.0000 10.0772"], "supercell_matrix": [[0, 4, 0], [2, -1, -1], [-5, -2, 0]], "nearest_image_Å": 12.3, "means_over_directions_in_r²SCAN": {"optical_permittivity": 6.64, "static_permittivity": 10.0, "mean_longitudinal_optical_phonon_meV": 121}, "masses_of_one_band_and_valley_in_HSE06": {"electron": {"density_of_states": 0.35, "harmonic_mean": 0.34}, "hole": {"density_of_states": 1.6, "harmonic_mean": 0.68}}}, "notes_on_the_results": {"notes_with_values_in_HSE06_unless_they_name_another_method": ["O_i–O_i(-1) is never the lowest charge (a negative U), by at least 1.26 eV: 0 and -2 are equal at 2.37 eV from the valence band's edge.", "This O_i–O_i(-2) lies 0.25 eV above the lowest that was found at that charge, and so is metastable. The level between the two charges' lowest states is at 1.11 eV from the valence band's edge.", "In HSE06, DD-r²SCAN and r²SCAN the carrier changes its orbital on the defect between the minima. The curves keep to one orbital, so barriers beyond that change are less sure.", "In DD-r²SCAN and HISS the level stops moving along the line before it reaches the conduction band. An excited state, which an extended curve may follow, or other motions could still take it there, so this doesn't show that electrons are captured slowly."]}, "run_times": ["HSE06 relaxation and search for lower electronic states in our DFT code, 4 runs (162 atoms): 25 to 46 s each on one H100.", "HSE06 in our DFT code: both charges' relaxations, the points of both curves, and the searches for lower electronic states (162 atoms): 231 s on one H100.", "HSE06 relaxation of the perfect supercell, and band edges in the primitive cell, in our DFT code (160 atoms): 17 s on one H200.", "HSE06 electron–phonon couplings with the band edges in our DFT code (162 atoms): 157 s on one H100.", "DD-r²SCAN in our DFT code: both charges' relaxations, the points of both curves, and the searches for lower electronic states (162 atoms): 313 s on one H100.", "DD-r²SCAN relaxation of the perfect supercell, and band edges in the primitive cell, in our DFT code (160 atoms): 22 s on one H200.", "HISS in our DFT code: both charges' relaxations, the points of both curves, and the searches for lower electronic states (162 atoms): 269 s on one H100.", "HISS relaxation of the perfect supercell, and band edges in the primitive cell, in our DFT code (160 atoms): 24 s on one H200.", "r²SCAN in our DFT code: both charges' relaxations, the points of both curves, and the searches for lower electronic states (162 atoms): 2,040 s on 32 vCPUs (AMD EPYC 9755).", "r²SCAN relaxation of the perfect supercell, and band edges in the primitive cell, in our DFT code (160 atoms): 27 s on 32 vCPUs (AMD EPYC)."]}